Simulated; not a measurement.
{"formula": "Sr2ScTaS6", "space_group": "P2_1/c", "property": "band gap under pressure", "method": {"name": "r²SCAN, from cells of slightly less and more volume with the shape and atoms relaxed, at 0 K", "program": "dft", "known_error": "In our tests of r²SCAN on nine mostly stiff crystals without moments, the gap's dE/d ln V was on average 1.0 eV from the measured one and its dE/dP 7 meV per GPa, though a soft crystal's error per GPa can be many times that."}, "notes": ["The slopes leave out spin–orbit coupling, which can change them.", "The remaining notes are on the crystal's structure and ground state.", "The gap in r²SCAN is typically 20 to 30% too narrow, by our tests.", "With spin–orbit coupling a gap in r²SCAN is usually too narrow, so it needn't be nearer the real one than the gap without."], "caution": "Some of these results are doubtful; see the notes after them.", "structure": {"cell": {"a": 6.684, "b": 7.028, "c": 11.73, "beta": 124.59}, "sites": [["Sr", "4e", 0.2734, 0.0776, 0.75], ["Sc", "2a", 0, 0, 0], ["Ta", "2d", 0.5, 0, 0.5], ["S", "4e", 0.1662, 0.0139, 0.2561], ["S", "4e", 0.2465, 0.6918, 0.0456], ["S", "4e", 0.3574, 0.2049, 0.0457]], "relaxed_in": "r²SCAN", "starting_structure": "a calculated one from the Alexandria database"}, "values": {"gap_slope_with_pressure_meV_per_GPa": -13.7, "gap_slope_with_log_volume_eV": 1.04, "least_direct_gap_slope_with_log_volume_eV": 0.91, "hydrostatic_bulk_modulus_GPa": 75.3}, "ground_state": {"method": "r²SCAN", "program": "dft", "energy_above_hull_meV_per_atom": 33, "band_gap_eV": 1.25, "band_gap_with_spin_orbit_eV": 1.14, "magnetic_order": "none"}, "notes_on_the_results": {"notes": ["With 2% less and more volume (steps of 0.02 in ln V), and the shape and atoms relaxed, the pressure changes by +1.56 and −1.45 GPa, which is a bulk modulus of 75.3 GPa. Each 1% of volume changes a by 0.43%, b by 0.27% and c by 0.33%, and the angles too.", "The r²SCAN gap changes by −22 meV when squeezed and by +19 meV when stretched, so dE/d ln V is 1.04 eV and dE/dP is −13.7 meV per GPa.", "The least direct gap changes by −21 meV when squeezed and by +15 meV when stretched, so its dE/d ln V is 0.91 eV and its dE/dP is −12.1 meV per GPa.", "A slope of under 1 eV in the volume is within the method's error, so even its sign is unsure."]}, "run_times": {"this_property": ["r²SCAN relaxation in a fixed cell, 7 runs (20 atoms, 96 k-points): from 19 s (2 steps) to 30 s (4 steps) on 16 vCPUs, summing to 2.7 min.", "r²SCAN single point with band energies, 3 runs (20 atoms, 24 k-points): from 9 s (bands at 36 k-points) to 10 s (bands at 38 k-points) on 16 vCPUs (AMD EPYC), summing to 29 s.", "Together these used 51 vCPU-minutes."]}}